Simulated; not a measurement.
{"molecule": "ReCl4", "what": "How rhenium tetrachloride ionises, takes up an electron and breaks into ions, in the gas", "formula": "Cl4Re", "about": "Each species is calculated as one molecule in vacuum, in its lowest form found. Molecules are chosen to fill series, and some have never been made.", "series": ["The ions of MCl4, in the gas", "The ions of ReX4, in the gas", "The ions of ReClₙ, in the gas", "Ions by the loss of Cl from MCl4, in the gas", "Ions by the loss of X from ReX4, in the gas", "Ions by the loss of Cl from ReClₙ, in the gas"], "method": {"program": "PySCF 2.15.1, with density fitting. Our own code converges most of its orbitals, by direct minimisation, moves the atoms, and does some of its sums in a faster order.", "structures": "Relaxed in ωB97X-D3(BJ) and def2-TZVP (def2-SVP on C and H past 12 atoms), with core potentials beyond Kr, and with diffuse s and p functions for an anion. Differences of its forces gave the harmonic vibrations. Hirshfeld's charges and spins rest on spherical, spin-restricted Hartree–Fock atoms in their ground configurations, with fractional fillings.", "search": "A neutral's shapes, conformers and spins were searched with the learned potential OrbMol-v2, and then with DFT. Each ion was relaxed in its likely spins, first in def2-SVP, from the neutral's structure, from forms that the potential proposed and, with up to 8 atoms, from stretched and bent ones. It's the lowest form that any start reached, even if its bonds changed. Other isomers weren't searched for, and may lie lower.", "energies": "Differences of single points on those structures, with all electrons and scalar relativity (X2C), in x2c-TZVPPall with diffuse s, p and d functions (on H, x2c-TZVPall with a diffuse s). Each electronic state is the lowest found in ωB97X-D3(BJ), and the other methods start from it. Open shells are unrestricted, and so is a singlet where that was found to lower it. The main method is ωB97M-V, whose VV10 term is added after convergence, and B2GP-PLYP is a double hybrid. Each species has the spin that is lowest in ωB97M-V, unless all three other functionals put another lower. PBE0, and r²SCAN more so, tend to spread a hole or an extra electron too widely, which makes such ions too stable. An anion counts only if it holds its electron, in ωB97M-V and at its own structure, since the energy of one that doesn't depends on the basis.", "CCSD(T)": "On BHandHLYP's determinant of the same state, in x2c-QZVPPall with diffuse s to f functions (on H, x2c-TZVPPall with diffuse s and p). The empty orbitals are cut to the natural ones with fillings over about 10⁻⁴, and MP2 adds the rest. The valence is correlated, with the outer core of groups 1 to 12 and the filled d shell of groups 13 and 14. It isn't extrapolated to a complete basis.", "shared_terms": "Every method's value includes the same spin–orbit shift, from two-component X2C with Boettger's screening, in a split-valence basis, with 30% exact and 70% non-collinear Slater exchange, whose spin part is scaled where a transition metal's spin would otherwise change. In tests that scaling itself lowered a state by up to 0.14 eV (2% of an ionisation energy), and which states had it isn't recorded. The shift can also miss much of a degenerate level's lowering, which matters most in small radicals of heavy metals. Adiabatic values and thresholds are for 0 K, with the same unscaled zero-point energies. Vertical ones have none. An affinity is positive where the anion lies below the neutral.", "neutrals_whose_search_was_refined_in_PBE0-D3(BJ)_in_dft": ["ReCl4", "ReCl3"]}, "checks_against_measurements": ["On 24 measured vertical ionisation energies of transition metals' compounds (d⁰ and d¹⁰ halides and oxides, metallocenes and two carbonyls), ωB97M-V is off by a mean of 0.22 eV (2.3%), which passes the limit of 5% that was set beforehand, as do its trends. It had no case like this one, so this counts as unchecked.", "On 23 measured adiabatic ionisation energies of transition metals' compounds (small oxides, carbonyls, Cp compounds and three monofluorides), ωB97M-V is off by a mean of 0.22 eV (2.9%), which passes the limit of 5% that was set beforehand, as do its trends. It had no case like this one, so this counts as unchecked.", "On 36 measured adiabatic electron affinities of transition metals' compounds (mostly oxides and carbonyls, with only two halides), ωB97M-V is off by a mean of 0.20 eV (9.8%), which passes the limit of 12% that was set beforehand, as do its trends. It had no case like this one, so this counts as unchecked.", "On 14 measured vertical detachment energies (two thirds of them of metal halides' closed-shell anions), ωB97M-V is off by a mean of 0.13 eV (2.7%), but that is too few to judge. It gave no value for 1 more. Its mean signed error is -2.0%, and its largest is 0.22 eV. Its differences between related molecules are 17% off, and 5 of the 5 that are clearly not zero have the right sign. The other methods' mean errors are PBE0-D3(BJ) 11.1% on 14, r²SCAN-D4 15.0% on 14, B2GP-PLYP-D3(BJ) 5.4% on 14, CCSD(T) 1.2% on 14.", "On 16 measured thresholds of dissociative ionisation (of halomethanes, three hydrides and three carbonyls), ωB97M-V is off by a mean of 0.25 eV (2.1%), which passes the limit of 3% that was set beforehand, as do its trends. It had no case like this one, so this counts as unchecked.", "Vertical affinities and the other thresholds have no check of their own."], "check_of_the_search": "120 of these molecules, of up to 25 atoms, were drawn at random and calculated again from other starts, with twice the search. Of 63 main-group ones, 59 kept their ionisation energies and adiabatic affinity within 0.05 eV (about 0.5% of an ionisation energy), and in 1 a value changed by over 0.2 eV or only one search found the ion. Of 57 with a transition metal, 54 kept their ionisation energies and adiabatic affinity within 0.05 eV (about 0.5% of an ionisation energy), and in none a value changed by over 0.2 eV or only one search found the ion.", "check_in_a_second_code": "Psi4 1.11 repeated ωB97M-V's single points for 56 small molecules drawn at random, from its own first guess and with no search for the electronic state. Of 99 adiabatic ionisation energies and affinities, 88 agree within 0.02 eV (about 0.2% of an ionisation energy, or 1% of an affinity), and 9 differ by over 0.1 eV. In 8 of those Psi4's total energies are the higher, as they would be if it stopped in a higher state. The median difference is 0.3 meV. ", "doubts": ["Some of these results are doubtful; see the notes after them."], "ionisation": {"vertical_ionisation_energy": {"eV": {"ωB97M-V": 8.94, "PBE0-D3(BJ)": 8.74, "r²SCAN-D4": 8.45, "B2GP-PLYP-D3(BJ)": 8.58, "CCSD(T)": 8.76}, "agreement": "They agree on its sign, and span 0.49 eV (5% of ωB97M-V's).", "of_which_eV": {"spin–orbit": 0.05}}, "adiabatic_ionisation_energy": {"eV": {"ωB97M-V": 8.37, "PBE0-D3(BJ)": 8.16, "r²SCAN-D4": 7.94, "B2GP-PLYP-D3(BJ)": 8.06, "CCSD(T)": 8.28}, "agreement": "They agree on its sign, and span 0.43 eV (5% of ωB97M-V's).", "of_which_eV": {"zero-point": 0.02, "spin–orbit": 0.07}}, "the_ion's_relaxation_from_the_neutral's_structure_in_ωB97M-V_eV": -0.61, "the_orbital_that_is_emptied_in_ωB97M-V": {"percent_on": {"Re 5d": 58, "Cl 3p": 38}, "rms_radius_Å": 1.8, "without_that_electron_it_is_a": "triplet"}}, "attachment": {"vertical_electron_affinity": {"eV": {"ωB97M-V": 2.75, "PBE0-D3(BJ)": 2.52, "r²SCAN-D4": 2.27, "B2GP-PLYP-D3(BJ)": 2.56, "CCSD(T)": 2.62}, "agreement": "They agree on its sign, and span 0.48 eV (17% of ωB97M-V's).", "of_which_eV": {"spin–orbit": 0.26}}, "adiabatic_electron_affinity": {"eV": {"ωB97M-V": 3.66, "PBE0-D3(BJ)": 3.45, "r²SCAN-D4": 3.27, "B2GP-PLYP-D3(BJ)": 3.44, "CCSD(T)": 3.67}, "agreement": "They agree on its sign, and span 0.40 eV (11% of ωB97M-V's).", "of_which_eV": {"zero-point": 0.01, "spin–orbit": -0.08}}, "anion's_vertical_detachment_energy": {"eV": {"ωB97M-V": 4.55, "PBE0-D3(BJ)": 4.28, "r²SCAN-D4": 4.01, "B2GP-PLYP-D3(BJ)": 4.3, "CCSD(T)": 4.47}, "agreement": "They agree on its sign, and span 0.54 eV (12% of ωB97M-V's).", "of_which_eV": {"spin–orbit": -0.04}}, "the_ion's_relaxation_from_the_neutral's_structure_in_ωB97M-V_eV": -1.23, "the_extra_electron's_orbital_in_the_relaxed_anion_in_ωB97M-V": {"percent_on": {"Re 5d": 62, "Cl 3p": 37}, "rms_radius_Å": 1.8, "without_that_electron_it_is_a": "quartet"}}, "breaking": {"a_threshold_is": "The least energy that an electron has to bring, for two parts at rest in their lowest forms. An ion can appear later than that, since no barrier or rate of breaking is calculated, and attachment happens only at the molecule's resonances, which aren't calculated either. A negative threshold means that the step gives out energy. To break a bond into neutrals or an ion pair, an electron usually has to excite the molecule first, which can take several eV more than the energy given. Only the breaks that are listed were calculated, and another, such as one within a ligand or the loss of H2 or HX, may need less.", "breaks": [{"parts": [{"species": "ReCl3", "name": "rhenium trichloride", "spins": {"ReCl3": "quintet", "ReCl3⁺": "quartet", "ReCl3⁻": "sextet"}, "in_ωB97M-V_eV": {"adiabatic ionisation energy": 8.33, "adiabatic electron affinity": 2.51}}, {"species": "Cl", "name": "chlorine atom", "spins": {"Cl": "doublet", "Cl⁺": "triplet", "Cl⁻": "singlet"}, "in_ωB97M-V_eV": {"adiabatic ionisation energy": 12.99, "adiabatic electron affinity": 3.59}}], "thresholds": [{"bond dissociation energy at 0 K": "ReCl4 → ReCl3 + Cl", "eV": {"ωB97M-V": 3.2, "PBE0-D3(BJ)": 3.28, "r²SCAN-D4": 3.46, "B2GP-PLYP-D3(BJ)": 3.33, "CCSD(T)": 3.13}, "agreement": "They agree on its sign, and span 0.33 eV (10% of ωB97M-V's).", "of_which_eV": {"zero-point": -0.04, "spin–orbit": 0.01}}, {"dissociative ionisation": "e⁻ + ReCl4 → ReCl3⁺ + Cl + 2 e⁻", "eV": {"ωB97M-V": 11.53, "PBE0-D3(BJ)": 11.47, "r²SCAN-D4": 11.51, "B2GP-PLYP-D3(BJ)": 11.47, "CCSD(T)": 11.43}, "agreement": "They agree on its sign, and span 0.10 eV (1% of ωB97M-V's).", "of_which_eV": {"zero-point": -0.02, "spin–orbit": 0.03}, "dissociation_energy_of_ReCl4⁺_into_these_in_ωB97M-V_eV": 3.15}, {"dissociative ionisation": "e⁻ + ReCl4 → ReCl3 + Cl⁺ + 2 e⁻", "eV": {"ωB97M-V": 16.18, "PBE0-D3(BJ)": 16.25, "r²SCAN-D4": 16.49, "B2GP-PLYP-D3(BJ)": 16.22, "CCSD(T)": 16.03}, "agreement": "They agree on its sign, and span 0.46 eV (3% of ωB97M-V's).", "of_which_eV": {"zero-point": -0.04, "spin–orbit": 0.04}, "dissociation_energy_of_ReCl4⁺_into_these_in_ωB97M-V_eV": 7.81}, {"dissociative attachment": "e⁻ + ReCl4 → ReCl3⁻ + Cl", "eV": {"PBE0-D3(BJ)": 0.91, "r²SCAN-D4": 1.19, "B2GP-PLYP-D3(BJ)": 0.95, "CCSD(T)": 0.59}, "of_which_eV": {"zero-point": -0.06, "spin–orbit": 0.06}, "dissociation_energy_of_ReCl4⁻_into_these_in_ωB97M-V_eV": 4.35}, {"dissociative attachment": "e⁻ + ReCl4 → ReCl3 + Cl⁻", "eV": {"ωB97M-V": -0.39, "PBE0-D3(BJ)": -0.24, "r²SCAN-D4": -0.11, "B2GP-PLYP-D3(BJ)": -0.18, "CCSD(T)": -0.39}, "agreement": "They agree on its sign, and span 0.28 eV (72% of ωB97M-V's).", "of_which_eV": {"zero-point": -0.04, "spin–orbit": 0.05}, "dissociation_energy_of_ReCl4⁻_into_these_in_ωB97M-V_eV": 3.27}, {"ion pair": "e⁻ + ReCl4 → ReCl3⁺ + Cl⁻ + e⁻", "eV": {"ωB97M-V": 7.94, "PBE0-D3(BJ)": 7.95, "r²SCAN-D4": 7.94, "B2GP-PLYP-D3(BJ)": 7.96, "CCSD(T)": 7.91}, "agreement": "They agree on its sign, and span 0.05 eV (1% of ωB97M-V's).", "of_which_eV": {"zero-point": -0.02, "spin–orbit": 0.07}}]}], "notes": ["In ωB97M-V the lowest dissociative ionisation here is e⁻ + ReCl4 → ReCl3⁺ + Cl + 2 e⁻, at 11.53 eV. It's the lowest in the other methods too.", "In ωB97M-V the lowest dissociative attachment here is e⁻ + ReCl4 → ReCl3 + Cl⁻, at -0.39 eV. It's the lowest in the other methods too."]}, "structures": [{"species": "ReCl4", "spin": "quartet", "⟨S²⟩_in_ωB97M-V": 3.76, "spins_relaxed": ["doublet", "quartet"], "electronic_energies_of_other_low_spins_over_this_one_eV": {"doublet": {"ωB97M-V": 0.18, "PBE0-D3(BJ)": 0.22, "r²SCAN-D4": 0.22, "B2GP-PLYP-D3(BJ)": 0.15}}, "in_ωB97X-D3(BJ)": {"parts": [{"part": "Re", "count": 1, "Hirshfeld_charge_e": 0.44, "Hirshfeld_spin": 2.24}, {"part": "Cl", "count": 4, "distances_Å": {"Re–Cl": 2.231}, "Hirshfeld_charge_e": -0.11, "Hirshfeld_spin": 0.19}], "angles_degrees": {"Cl–Re–Cl": [93, 118]}, "zero_point_energy_eV": 0.132, "harmonic_wavenumbers_cm⁻¹": "55 56 68 145 161 395 395 418 432", "atoms_Å": "Re 0.000 0.000 0.000; Cl 0.531 -1.884 -1.070; Cl -2.095 0.250 0.727; Cl 0.698 1.279 -1.689; Cl 0.863 0.351 2.028"}}, {"species": "ReCl4⁺", "spin": "triplet", "⟨S²⟩_in_ωB97M-V": 2.01, "spins_relaxed": ["singlet", "triplet", "quintet"], "electronic_energies_of_other_low_spins_over_this_one_eV": {"singlet": {"ωB97M-V": 0.27, "PBE0-D3(BJ)": 0.28, "r²SCAN-D4": 0.31, "B2GP-PLYP-D3(BJ)": 0.26, "note": "This is a mixture of spins (⟨S²⟩ is 1.01 in ωB97M-V), so the pure singlet's gap may differ much. It's probably about twice as large."}}, "starts_relaxed": {"by the learned potential": 44, "by DFT": 17}, "in_ωB97X-D3(BJ)": {"parts": [{"part": "Re", "count": 1, "Hirshfeld_charge_e": 0.6, "Hirshfeld_spin": 1.32}, {"part": "Cl", "count": 4, "distances_Å": {"Re–Cl": 2.158}, "Hirshfeld_charge_e": 0.1, "Hirshfeld_spin": 0.17}], "angles_degrees": {"Cl–Re–Cl": [109, 110]}, "zero_point_energy_eV": 0.152, "harmonic_wavenumbers_cm⁻¹": "98 98 99 113 114 476 483 483 483", "atoms_Å": "Re 0.000 0.000 0.000; Cl 0.463 -1.971 -0.746; Cl -2.125 0.172 0.331; Cl 0.617 1.481 -1.443; Cl 1.051 0.323 1.857"}}, {"species": "ReCl4⁻", "spin": "quintet", "⟨S²⟩_in_ωB97M-V": 6.02, "spins_relaxed": ["singlet", "triplet", "quintet"], "starts_relaxed": {"by the learned potential": 60, "by DFT": 25}, "in_ωB97X-D3(BJ)": {"parts": [{"part": "Re", "count": 1, "Hirshfeld_charge_e": 0.31, "Hirshfeld_spin": 3.4}, {"part": "Cl", "count": 4, "distances_Å": {"Re–Cl": 2.337}, "Hirshfeld_charge_e": -0.33, "Hirshfeld_spin": 0.15}], "angles_degrees": {"Cl–Re–Cl": [90, 173]}, "zero_point_energy_eV": 0.12, "harmonic_wavenumbers_cm⁻¹": "16 105 145 145 161 317 343 343 356", "atoms_Å": "Re 0.000 0.000 0.000; Cl 0.013 -2.329 0.191; Cl -2.186 -0.071 -0.825; Cl 0.110 2.288 -0.462; Cl 2.063 0.109 1.094"}}], "notes_on_the_results": {"doubts": ["The quartet of ReCl3⁻ lies too close to its sextet to be sure of its spin."]}, "run_times": ["ωB97X-D3(BJ) relaxations of a neutral species, with its vibrations, and its single points in four functionals and with spin–orbit coupling, and its ions at that structure, its Hartree–Fock orbitals and its dipole in small fields, in PySCF (5 atoms): 778 s on 8 vCPUs (AMD EPYC).", "CCSD(T) in a quadruple-zeta basis, in PySCF, 12 runs (4 to 5 atoms): 431 to 4,988 s each on 16 vCPUs (AMD EPYC, Intel Xeon).", "search over the ions' shapes, conformers and spins, with the learned potential OrbMol-v2, 2 runs (4 to 5 atoms): 25 to 32 s each on 4 vCPUs (AMD EPYC).", "ωB97X-D3(BJ) relaxations of a cation, with its vibrations, and its single points in four functionals and with spin–orbit coupling, in PySCF (5 atoms): 760 s on 8 vCPUs (AMD EPYC).", "ωB97X-D3(BJ) relaxations of an anion, with its vibrations, and its single points in four functionals and with spin–orbit coupling, in PySCF (5 atoms): 1,219 s on 8 vCPUs (AMD EPYC).", "ωB97X-D3(BJ) relaxations of a neutral species, with its vibrations, and its single points in four functionals and with spin–orbit coupling, and its ions at that structure, its Hartree–Fock orbitals and its dipole in small fields, in PySCF, 2 runs (1 to 4 atoms): 20 to 946 s each on 4 vCPUs (AMD EPYC).", "ωB97X-D3(BJ) relaxations of a cation, with its vibrations, and its single points in four functionals and with spin–orbit coupling, in PySCF, 2 runs (1 to 4 atoms): 14 to 1,014 s each on 4 vCPUs (AMD EPYC).", "ωB97X-D3(BJ) relaxations of an anion, with its vibrations, and its single points in four functionals and with spin–orbit coupling, in PySCF, 2 runs (1 to 4 atoms): 13 to 1,437 s each on 4 vCPUs (AMD EPYC).", "CCSD(T) in a quadruple-zeta basis, in PySCF, 3 runs (1 atoms): 6 to 10 s each on 4 vCPUs (AMD EPYC)."]}